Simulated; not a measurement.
{"formula": "MgMn6P4", "space_group": "P-6m2", "property": "relaxed structure and formation energy", "method": {"name": "r²SCAN", "program": "dft", "known_error": "On magnetic metals in our tests, it missed measured formation enthalpies by 0.08 eV per atom and volumes by 2% on average. Its competing phases and elements may have used any of our builds. Put on one zero, their energies agreed within 0.13 meV per atom in nine of ten, but about one magnetic run in fifty ended in another state."}, "notes": ["A learned potential took the relaxation's first steps, and DFT finished it. No distortion of lower symmetry was looked for, except any that an order of spins or orbitals brings, so the crystal may be unstable against one.", "The hull is built from a list of measured and predicted phases of these elements, in the same method. Most of those were relaxed by a learned potential and then loosely by DFT, which in a few left the potential's cell as it was.", "In our tests the cohesive energies of 22 transition metals missed by 0.4 eV per atom on average, and a compound carries its elements' errors in proportion.", "The states at the Fermi level are averaged over about 0.1 eV.", "A label such as Mn1 counts that element's sites, in the structure's order.", "Our list of phases has no other structure of this formula, so none was compared.", "A non-collinear magnetic order, of which none was calculated, may be lower.", "r²SCAN can give a metal moments that are too large, or that the real one lacks, and can choose the wrong order."], "caution": "Some of these results are doubtful; see the notes after them.", "structure": {"cell": {"a": 6.961, "c": 3.364}, "sites": [["Mg", "1a", 0, 0, 0], ["Mn", "3j", 0.5335, 0.4665, 0], ["Mn", "3k", 0.2015, 0.7985, 0.5], ["P", "1c", "1/3", "2/3", 0], ["P", "3k", 0.8206, 0.1794, 0.5]], "relaxed_in": "r²SCAN", "before_relaxation": {"source": "a calculated one, made by putting other elements into a structure from the Materials Project or the Crystallography Open Database and relaxing it with the learned potential PET-OMat", "space_group": "P-6m2", "cell": {"a": 6.887, "c": 3.268}, "sites": [["Mg", "1a", 0, 0, 0], ["Mn", "3j", 0.5364, 0.4636, 0], ["Mn", "3k", 0.2005, 0.7995, 0.5], ["P", "1c", "1/3", "2/3", 0], ["P", "3k", 0.8201, 0.1799, 0.5]]}}, "values": {"formation_energy_eV_per_atom": -0.57, "energy_above_hull_meV_per_atom": 25, "cohesive_energy_eV_per_atom": 3.72, "band_gap_eV": 0.0, "states_at_fermi_level_per_eV_per_atom": 0.41, "unenhanced_sommerfeld_coefficient_mJ_per_K2_per_mol_of_atoms": 0.96, "density_g_per_cm3": 5.62, "volume_Å3_per_atom": 12.83, "magnetic_order": "antiferromagnetic", "kind_of_order_is_decided_in_this_method": true, "net_moment_μB_per_formula_unit": 0.0, "dimensions_of_bonding": 3, "is_polar": false, "nearest_neighbours_Å": {"Mn–P": 2.31, "Mg–P": 2.74}, "neighbours": {"Mg": "6 P at 2.74 Å and 6 Mn at 2.96 Å [MgP₆ trigonal prism]", "Mn1": "5 P (1 at 2.41 and 4 at 2.42 Å) and 6 Mn (4 at 2.71 and 2 at 2.78 Å)", "Mn2": "4 P at 2.31 Å, 6 Mn (4 at 2.71 and 2 at 2.75 Å) and 2 Mg at 2.96 Å [MnP₄ tetrahedron, angles 93 to 114°]", "P1": "9 Mn (6 at 2.31 and 3 at 2.41 Å)", "P2": "6 Mn (2 at 2.31 and 4 at 2.42 Å) and 2 Mg at 2.74 Å"}, "shortest_distances_of_other_pairs_Å": {"Mg–Mg": 3.36}, "lowest_mixture_of_other_formulas": [{"formula": "Mn2P", "space_group": "Pnma", "share_of_atoms": 0.727, "formation_energy_eV_per_atom": -0.553, "structure_is_by_analogy": true}, {"formula": "Mg3P2", "space_group": "Ia-3", "share_of_atoms": 0.151, "formation_energy_eV_per_atom": -0.824, "structure_is_from": "the Materials Project"}, {"formula": "MnP", "space_group": "Pnma", "share_of_atoms": 0.121, "formation_energy_eV_per_atom": -0.558, "structure_is_from": "the Materials Project"}], "energy_above_that_mixture_meV_per_atom": 25}, "notes_on_the_results": {"notes": ["Through its 6 P, Mg shares faces with 2 Mg, edges with 12 Mn, and corners with 12 Mn. Through its 5 P, Mn1 shares edges with 2 Mg and 8 Mn, and corners with 4 Mg and 12 Mn (Mn–P–Mn 120 to 135°). Through its 4 P, Mn2 shares edges with 2 Mg and 6 Mn, and corners with 14 Mn (Mn–P–Mn 93 to 140°).", "The formation energy is relative to hcp Mg, antiferromagnetic δ-Mn (lower in r²SCAN than its usual form) and black P (measured enthalpies usually start from red P or else from white P, which lies higher).", "The Mn₂P in the mixture lies 18 meV per atom below a measured form, which is in space group P-62m (COD 1539073).", "The relaxed crystal is itself among the listed phases, one built by analogy with a form of MgCo₆P₄.", "In its magnetic order, a distortion shifts atoms by up to 0.03 Å, which is averaged out in the structure that is given."]}, "run_times": {"relaxation_and_ground_state": ["The learned potential PET-OMat, first guess at the structure, which DFT may not use (11 atoms): 15 s on 4 vCPUs (Intel Xeon).", "r²SCAN single point (11 atoms, 112 k-points, spin-polarised): 17 s on 4 vCPUs (AMD EPYC).", "r²SCAN relaxation, 5 runs (spin-polarised): from 21 s (11 atoms, 432 k-points, 6 steps) to 31 s (22 atoms, 128 k-points, 6 steps) on 16 vCPUs (AMD EPYC), summing to 2.3 min.", "r²SCAN single point, 7 runs (11 atoms): from 12 s (432 k-points, light settings) to 37 s (735 k-points, spin-polarised) on 4 vCPUs (AMD EPYC), summing to 2.7 min.", "r²SCAN single point, 19 runs (spin-polarised): from 10 s (11 atoms, 432 k-points, light settings) to 53 s (22 atoms, 360 k-points) on 16 vCPUs (AMD EPYC), summing to 6.3 min.", "r²SCAN single point with band energies (22 atoms, 360 k-points, bands at 167 k-points, spin-polarised): 84 s on 16 vCPUs (AMD EPYC).", "Together these used 2.9 vCPU-hours."]}}